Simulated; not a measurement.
{"formula": "K2OsCl4F2", "space_group": "I4/mmm", "property": "magnetic ground state among collinear orders", "method": {"name": "r²SCAN+rVV10", "program": "dft", "known_error": "On insulators without a U in our tests, it told rightly whether a magnet has a net moment or is an antiferromagnet in 124 of 135, missed measured ordered moments by 0.4 μB on average, and gave an order to 9 of 22 that really have none. Its competing phases and elements may have used any of our builds. Put on one zero, their energies agreed within 0.13 meV per atom in nine of ten, but about one magnetic run in fifty ended in another state."}, "notes": ["The moments are spins alone, and a site's is that within a sphere whose radius is about 0.4 of its atom's shortest bond. That holds only a third to three quarters of a 4d or 5d ion's spin.", "The values with spin–orbit coupling rest on a further run, with no atom moved and the spins started along c. All the others leave it out.", "Without a U, the gap in r²SCAN+rVV10 of a compound with moments on an open d shell can be several times too narrow.", "With spin–orbit coupling a gap in r²SCAN+rVV10 is usually too narrow, so it needn't be nearer the real one than the gap without.", "The magnetic orders were compared without spin–orbit coupling, which is strong on Os, and can change which is lowest."], "caution": "Some of these results are doubtful; see the notes after them.", "structure": {"cell": {"a": 6.906, "c": 8.479}, "sites": [["K", "4d", 0, 0.5, 0.25], ["Os", "2a", 0, 0, 0], ["Cl", "8h", 0.241, 0.241, 0], ["F", "4e", 0, 0, 0.2244]], "relaxed_in": "r²SCAN+rVV10", "starting_structure": "a calculated one, made by putting other elements into a structure from the Materials Project or the Crystallography Open Database and relaxing it with the learned potential PET-OMat"}, "values": {"magnetic_order": "antiferromagnetic", "kind_of_order_is_decided_in_this_method": true, "net_moment_μB_per_formula_unit": 0.0, "site_moments_μB": {"Os": [0.94, -0.94], "F": [0.14, -0.14]}, "with_spin_orbit": {"sizes_of_spin_moments_μB": {"Os": 0.91}}, "without_it_on_the_same_k_points": {"sizes_of_spin_moments_μB": {"Os": 0.94}}, "list_of_orders": [{"order": "the ground state's order (spins opposed in all of the Os–Os pairs at 6.47 Å and none at 6.91 Å)", "energy_meV_per_magnetic_atom": -5.9}, {"order": "spins opposed in half of the Os–Os pairs at 6.47 Å and all at 6.91 Å", "energy_meV_per_magnetic_atom": -3.3}, {"order": "spins opposed in half of the Os–Os pairs at 6.47 Å and half at 6.91 Å", "energy_meV_per_magnetic_atom": -3.2}, {"order": "parallel spins", "energy_meV_per_magnetic_atom": 0}]}, "ground_state": {"method": "r²SCAN+rVV10", "program": "dft", "energy_above_hull_meV_per_atom": 1}, "notes_on_the_results": {"notes": ["By their coarse meshes of k-points, the list's energies can be several meV off.", "Spins are opposed in all of the Os–Os pairs at 6.47 Å and in none at 6.91 Å. The spins form alternating (001) layers, 4.2 Å apart. With its spins parallel, the net moment is 2.00 μB per formula unit, which counts the spin outside the spheres too.", "This is the lowest state found from five collinear starts. The list's distances and energies, per Os, are from rougher runs with fewer k-points, on the structure relaxed from parallel spins. With the full k-points, and relaxed only where that promised a gain, this state lies 5.9 meV per Os below parallel spins. Relaxing this order promised next to no gain, so its structure is the one to which the parallel start relaxed. The list leaves out the state without moments, which lies at +883.", "By the formula's charges, its Os has four 5d electrons, and in an octahedron spin–orbit coupling usually leaves such an ion with no moment (J = 0). So the real crystal may well have no moments on Os, and no order of them. In our tests K₂OsBr₆ and Ba₂YIrO₆ kept their moments even with the coupling, though both are really non-magnetic (Warzanowski et al., doi:10.1103/PhysRevB.108.125120, 2023; and Hammerath et al., arXiv:1707.06027, 2017)."]}}